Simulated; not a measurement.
{"material": "ZrO2 with Yb on 12.5% of the cation sites and compensating vacancies on 3.12% of the O sites, stress-free", "series": ["ZrO2 with 4 X on cation sites and 2 anion vacancies, in a cell of 32 formula units, stress-free: the element X changes", "Fluorite oxides with 4 Yb on cation sites and 2 anion vacancies, in a cell of 32 formula units, stress-free: the host changes", "ZrO2 with 2n Yb on cation sites and n anion vacancies, in a cell of 32 formula units, stress-free: the number n changes"], "method": "Plane-wave PAW DFT in our DFT code, with static nuclei, in a neutral periodic cell of 32 formula units, Zr28Yb4O62. Structures were searched with the learned potential PET-MAD, which also proposed the steps, and relaxed on r²SCAN+rVV10's forces at the k-point (¼, ¼, ¼). Values in r²SCAN, PBEsol and LDA are each relaxed again in that functional, on its own lattice, and HSE06's are single points on the r²SCAN+rVV10 structures. Energies, gaps and charges are taken on four k-points that include Γ, after a search for lower electronic states, which also tries spin in the main method, and in the others if the gap is narrow. A gap is between the last filled and the first empty level there, a defect's included. The smooth cutoff is centred at 570 eV, or 510 eV in HSE06. The cell's edges are free and its angles held, but for the monoclinic phase's own. The polar phase's long axis is a, its polar and spacer layers alternate along b, and its polar axis is c. Space groups are those of the pure oxides. Each phase was tested for a plateau by relaxing its atoms further, towards 0.001 eV/Å, and then its cell if they moved, and any fall of over 0.5 meV per formula unit was kept. The cations are in one fixed quasi-random arrangement. The 4f shell of Yb is held in the core. Coordinations are Hoppe's effective ones, with their weighted bond lengths. PET-MAD tried each compensating vacancy or guest anion on each site in turn, separately in each stress-free phase. With several such vacancies that reaches only a few of their arrangements, so a phase's lowest one may lie several to tens of meV per formula unit under the one that is given. The search for the tetragonal phase leans against forms in which Hf and Zr lose their eighth bond, and of two searches for a sevenfold phase, one that keeps it whole is preferred to one that half collapses. Two cells' levels are lined up by the mean electrostatic potential at their O atoms. There is no vibrational, surface or interface energy.", "known_errors": ["The checks against measurements give mean differences, for r²SCAN+rVV10 unless another method is named. Our marks were set beforehand. A value's is in brackets, and changes between compositions or stresses have to be within 50% of their size, with 80% going the right way.", "The polar phase's lattice constants, against measured ones of HfO2 with Ce, Y or Zr and of ZrO2: 0.6% off on 16 values (mark 1%). This met our marks.", "The HSE06 gap, against a film of Hf0.5Zr0.5O2: 6% too high on 1 value (mark 10%). This met our marks.", "The tetragonal phase's energy over the monoclinic's at 0 K, against the heats of that change in hot HfO2 and ZrO2: 28% too high on 2 values (mark 30%); the change is 98% off. This missed our marks.", "Whether the dopants with which one lab found a high remanent polarisation (Y, La, Sr, Ba, Nd, Sm and Er) favour polar over monoclinic HfO2, at 6.25%, more than those with a low one (Al, Ga, In, Mg, Co and Ni): 42 of 42 pairs go the right way. This met our marks. The order within either group wasn't tested.", "Which way HfO2's phases move with more Y, Sr, Ba, Mg or Ce, against experiment: 5 of 6 go the right way. This met our marks. The wrong one is Mg's.", "Other dopants weren't checked, nor the effects of vacancies or strain.", "VASP's r²SCAN+rVV10 differs by 6% on 23 energies (of 36 meV per formula unit on average).", "In undoped crystals, on 33 energies (of 47 meV per formula unit on average), the differences from the RPA are 6% for r²SCAN+rVV10, 33% for r²SCAN, 13% for PBEsol, 35% for LDA and 50% for HSE06.", "A doped cell's stress-free phases are searched twice, the second time harder. So a lower form may remain.", "Another quasi-random arrangement of the dopants changed 84 energies between phases by 24% on average, and 28 meV per formula unit at most."], "energy_over_the_polar_phase_meV_per_formula_unit": {"monoclinic (P2₁/c)": {"r²SCAN+rVV10": -17.9, "r²SCAN": -33.2, "PBEsol": -35.5, "LDA": -20.9, "HSE06": -42.8, "methods_agree_on_the_sign": "yes"}, "antipolar orthorhombic (Pbca)": {"r²SCAN+rVV10": -10.8, "r²SCAN": -8.8, "PBEsol": -9.9, "LDA": -9.6, "HSE06": -7.1, "methods_agree_on_the_sign": "yes"}, "tetragonal (P4₂/nmc)": {"r²SCAN+rVV10": -38.0, "r²SCAN": -29.7, "PBEsol": -35.6, "LDA": -56.6, "HSE06": -30.0, "methods_agree_on_the_sign": "yes"}}, "lowest_of_these": {"r²SCAN+rVV10": "tetragonal", "r²SCAN": "monoclinic", "PBEsol": "tetragonal or monoclinic (within 2 meV)", "LDA": "tetragonal", "HSE06": "monoclinic"}, "r²SCAN+rVV10_over_the_polar_phase_in_two_other_quasi_random_arrangements_searched_once_meV_per_formula_unit": [{"monoclinic": -18.8, "antipolar": -12.5, "tetragonal": -38.0}, {"monoclinic": -22.2, "antipolar": -4.9, "tetragonal": -36.0}], "changes": {"from": "ZrO2, stress-free", "the monoclinic (P2₁/c) phase's energy over the polar phase's, in meV per formula unit": {"r²SCAN+rVV10": 16.3, "r²SCAN": 17.2, "PBEsol": 17.2, "LDA": 18.6, "HSE06": 19.9, "methods_agree_on_the_sign": "yes"}, "the antipolar orthorhombic (Pbca) phase's energy over the polar phase's, in meV per formula unit": {"r²SCAN+rVV10": 3.0, "r²SCAN": 1.2, "PBEsol": 1.3, "LDA": 3.6, "HSE06": 0.3, "methods_agree_on_the_sign": "too close to tell"}, "the tetragonal (P4₂/nmc) phase's energy over the polar phase's, in meV per formula unit": {"r²SCAN+rVV10": -64.8, "r²SCAN": -60.1, "PBEsol": -61.6, "LDA": -66.7, "HSE06": -61.7, "methods_agree_on_the_sign": "yes"}, "the polar phase's gap, in eV": {"r²SCAN+rVV10": -0.32, "r²SCAN": -0.3, "PBEsol": -0.27, "LDA": -0.28, "HSE06": -0.34, "methods_agree_on_the_sign": "yes"}, "the polar phase's last filled and first empty levels, in eV": {"HSE06": [0.04, -0.29]}}, "phases": {"polar orthorhombic (Pca2₁)": {"search": "PET-MAD relaxed 171 starts, of which 164 kept this phase, and r²SCAN+rVV10 refined 18.", "r²SCAN+rVV10": {"a_b_c_A": [5.255, 5.102, 5.126], "volume_per_cation_site_A3": 34.36, "by_element": {"Yb": {"coordination": 6.7, "bond_A": 2.25, "bader_charge_e": 2.22}, "Zr": {"coordination": 6.5, "bond_A": 2.139, "bader_charge_e": 2.68}, "O": {"coordination": 3.4, "bond_A": 2.149, "bader_charge_e": -1.35}}, "mean_anion_shifts_from_fluorite_A": {"tetragonal_along_a": 0.295, "polar_along_c": 0.222, "antipolar_along_c": 0.211}, "rms_shift_from_the_pure_phase_A": 0.2}, "r²SCAN": {"a_b_c_A": [5.272, 5.112, 5.139]}, "PBEsol": {"a_b_c_A": [5.244, 5.089, 5.115]}, "LDA": {"a_b_c_A": [5.193, 5.056, 5.074]}, "gap_eV": {"r²SCAN+rVV10": 4.08, "r²SCAN": 4.1, "PBEsol": 3.6, "LDA": 3.62, "HSE06": 5.18}, "lowest_sites_found": [{"what": "anion vacancy", "bonded_sites": ["Zr", "Zr", "Zr"], "nearest_dopant_A": 3.5, "nearest_vacancy_A": 3.0}, {"what": "anion vacancy", "bonded_sites": ["Yb", "Zr", "Zr"], "nearest_dopant_A": 2.0, "nearest_vacancy_A": 3.0}]}, "monoclinic (P2₁/c)": {"search": "PET-MAD relaxed 171 starts, of which 171 kept this phase, and r²SCAN+rVV10 refined 18.", "r²SCAN+rVV10": {"a_b_c_A": [5.301, 5.169, 5.244], "angles_deg": [90.0, 90.0, 99.0], "volume_per_cation_site_A3": 35.48, "by_element": {"Yb": {"coordination": 6.5, "bond_A": 2.233, "bader_charge_e": 2.2}, "Zr": {"coordination": 6.5, "bond_A": 2.136, "bader_charge_e": 2.67}, "O": {"coordination": 3.4, "bond_A": 2.146, "bader_charge_e": -1.35}}}, "r²SCAN": {"a_b_c_A": [5.336, 5.192, 5.245], "angles_deg": [90.0, 90.0, 99.2]}, "PBEsol": {"a_b_c_A": [5.306, 5.168, 5.227], "angles_deg": [90.0, 90.0, 99.4]}, "LDA": {"a_b_c_A": [5.25, 5.125, 5.193], "angles_deg": [90.0, 90.0, 99.3]}, "gap_eV": {"r²SCAN+rVV10": 3.84, "r²SCAN": 3.86, "PBEsol": 3.41, "LDA": 3.38, "HSE06": 4.94}, "last_filled_and_first_empty_levels'_shifts_from_the_polar_phase_eV": {"HSE06": [-0.03, -0.27]}, "lowest_sites_found": [{"what": "anion vacancy", "bonded_sites": ["Zr", "Zr", "Zr"], "nearest_dopant_A": 4.3, "nearest_vacancy_A": 4.0}, {"what": "anion vacancy", "bonded_sites": ["Yb", "Zr", "Zr"], "nearest_dopant_A": 2.0, "nearest_vacancy_A": 4.0}]}, "antipolar orthorhombic (Pbca)": {"search": "PET-MAD relaxed 171 starts, of which 171 kept this phase, and r²SCAN+rVV10 refined 18.", "r²SCAN+rVV10": {"a_b_c_A": [5.253, 5.083, 5.127], "volume_per_cation_site_A3": 34.23, "by_element": {"Yb": {"coordination": 6.6, "bond_A": 2.249, "bader_charge_e": 2.22}, "Zr": {"coordination": 6.6, "bond_A": 2.142, "bader_charge_e": 2.68}, "O": {"coordination": 3.4, "bond_A": 2.15, "bader_charge_e": -1.35}}}, "r²SCAN": {"a_b_c_A": [5.264, 5.096, 5.141]}, "PBEsol": {"a_b_c_A": [5.242, 5.073, 5.116]}, "LDA": {"a_b_c_A": [5.199, 5.037, 5.074]}, "gap_eV": {"r²SCAN+rVV10": 4.2, "r²SCAN": 4.22, "PBEsol": 3.71, "LDA": 3.71, "HSE06": 5.31}, "last_filled_and_first_empty_levels'_shifts_from_the_polar_phase_eV": {"HSE06": [-0.1, 0.03]}, "lowest_sites_found": [{"what": "anion vacancy", "bonded_sites": ["Yb", "Zr", "Zr"], "nearest_dopant_A": 2.1, "nearest_vacancy_A": 3.0}, {"what": "anion vacancy", "bonded_sites": ["Zr", "Zr", "Zr"], "nearest_dopant_A": 3.6, "nearest_vacancy_A": 3.0}]}, "tetragonal (P4₂/nmc)": {"search": "PET-MAD relaxed 171 starts, of which 171 kept this phase, and r²SCAN+rVV10 refined 18.", "r²SCAN+rVV10": {"a_b_c_A": [5.109, 5.115, 5.154], "volume_per_cation_site_A3": 33.67, "by_element": {"Yb": {"coordination": 7.7, "bond_A": 2.301, "bader_charge_e": 2.24}, "Zr": {"coordination": 6.8, "bond_A": 2.157, "bader_charge_e": 2.69}, "O": {"coordination": 3.5, "bond_A": 2.173, "bader_charge_e": -1.36}}, "rms_shift_from_the_pure_phase_A": 0.18, "share_of_Hf_and_Zr_with_eight_bonds_of_those_that_vacancies_allow": 0.9}, "r²SCAN": {"a_b_c_A": [5.123, 5.127, 5.175]}, "PBEsol": {"a_b_c_A": [5.097, 5.104, 5.134]}, "LDA": {"a_b_c_A": [5.054, 5.062, 5.078]}, "gap_eV": {"r²SCAN+rVV10": 4.43, "r²SCAN": 4.45, "PBEsol": 3.89, "LDA": 3.84, "HSE06": 5.56}, "last_filled_and_first_empty_levels'_shifts_from_the_polar_phase_eV": {"HSE06": [-0.07, 0.31]}, "lowest_sites_found": [{"what": "anion vacancy", "bonded_sites": ["Zr", "Zr", "Zr", "Zr"], "nearest_dopant_A": 4.2, "nearest_vacancy_A": 5.7}, {"what": "anion vacancy", "bonded_sites": ["Zr", "Zr", "Zr", "Zr"], "nearest_dopant_A": 4.0, "nearest_vacancy_A": 5.7}]}, "non-polar orthorhombic (Pbcn)": {"search": "PET-MAD relaxed 387 starts, of which 0 kept this phase, and r²SCAN+rVV10 refined 2.", "not_found": "In r²SCAN+rVV10 it relaxed to a structure nearer to the tetragonal phase. It ended 0.14 Å rms from the pure tetragonal phase, with 0 atoms over 0.7 Å from its sites, and 9% of the way to the antipolar phase. That end lies at -17.2 meV per formula unit from the polar phase."}}, "r²SCAN+rVV10_structure_of_the_polar_phase": {"cell_A": [[10.51, 0.0, 0.0], [0.0, 10.204, 0.0], [0.0, 0.0, 10.252]], "fractional_positions": {"Yb": "0.0114 0.0049 0.0044; 0.2402 0.5128 0.2556; 0.5092 0.5109 0.5012; 0.4863 0.7347 0.7546", "Zr": "0.0191 0.0067 0.4959; 0.9864 0.2429 0.2493; 0.9869 0.2453 0.7513; 0.0169 0.5076 0.0021; 0.0135 0.5057 0.4980; 0.9851 0.7393 0.2466; 0.9811 0.7393 0.7452; 0.2345 0.0070 0.2450; 0.2314 0.0197 0.7566; 0.2644 0.2448 0.0047; 0.2662 0.2450 0.5011; 0.2324 0.5077 0.7507; 0.2627 0.7433 0.0004; 0.2523 0.7414 0.5092; 0.5116 0.0075 0.9954; 0.5075 0.0174 0.5010; 0.4841 0.2424 0.2473; 0.4863 0.2446 0.7566; 0.5154 0.5048 0.9984; 0.4971 0.7360 0.2355; 0.7354 0.0098 0.2475; 0.7572 0.0069 0.7626; 0.7646 0.2455 0.0045; 0.7655 0.2398 0.4999; 0.7351 0.5051 0.2498; 0.7343 0.5055 0.7467; 0.7639 0.7391 0.9910; 0.7619 0.7366 0.4916", "O": "0.1350 0.1449 0.1267; 0.1178 0.1433 0.3759; 0.1362 0.1407 0.6248; 0.1213 0.1442 0.8697; 0.0657 0.4077 0.1782; 0.1820 0.4117 0.4419; 0.0635 0.4101 0.6808; 0.1830 0.4094 0.9301; 0.1318 0.6486 0.1231; 0.1098 0.6469 0.3802; 0.1274 0.6397 0.6264; 0.1108 0.6439 0.8736; 0.0750 0.9029 0.1828; 0.1890 0.9081 0.4221; 0.0938 0.8914 0.6609; 0.1755 0.8991 0.9124; 0.3859 0.1037 0.1256; 0.3703 0.0941 0.3776; 0.3866 0.1169 0.6311; 0.3651 0.1096 0.8784; 0.3228 0.3370 0.1725; 0.4240 0.3372 0.4170; 0.3172 0.3429 0.6795; 0.4328 0.3405 0.9264; 0.3924 0.6098 0.1236; 0.3705 0.6529 0.3788; 0.3654 0.6091 0.6316; 0.3627 0.6063 0.8808; 0.3285 0.8455 0.1760; 0.4018 0.8656 0.5951; 0.4150 0.8545 0.9149; 0.6344 0.1396 0.1253; 0.6180 0.1432 0.3757; 0.6367 0.1064 0.6275; 0.6181 0.1383 0.8761; 0.5707 0.4052 0.1730; 0.6859 0.4014 0.4234; 0.5720 0.4005 0.6791; 0.6828 0.4034 0.9247; 0.6373 0.6400 0.1206; 0.6198 0.6411 0.3659; 0.6374 0.6450 0.6240; 0.6194 0.6308 0.8771; 0.5765 0.9022 0.1600; 0.6425 0.8903 0.4203; 0.6582 0.8889 0.8911; 0.8792 0.1104 0.1343; 0.8633 0.1012 0.3812; 0.8962 0.1032 0.6304; 0.8651 0.1166 0.8797; 0.8197 0.3431 0.1773; 0.9328 0.3358 0.4297; 0.8153 0.3347 0.6775; 0.9337 0.3428 0.9289; 0.8826 0.6093 0.1209; 0.8667 0.6034 0.3724; 0.8813 0.6064 0.6223; 0.8658 0.6067 0.8717; 0.8225 0.8484 0.1604; 0.9223 0.8463 0.4177; 0.8132 0.8475 0.6577; 0.9076 0.8538 0.8960"}}, "run_times": ["one phase's search with PET-MAD, and its r²SCAN+rVV10 relaxations in our DFT code, 20 runs (94 atoms): 674 to 6,835 s each on 8 vCPUs (AMD EPYC).", "tighter r²SCAN+rVV10 relaxations of the phases in our DFT code, 12 runs (94 atoms): 41 to 93 s each on 8 vCPUs (AMD EPYC).", "r²SCAN+rVV10 single points in our DFT code, with a search for lower electronic states and Bader charges (94 atoms): 616 s on 16 vCPUs (AMD EPYC).", "the phases, bands and saddle relaxed again in r²SCAN, in our DFT code, with steps from PET-MAD (94 atoms): 918 s on 8 vCPUs (AMD EPYC).", "tighter r²SCAN relaxations of the phases in our DFT code (94 atoms): 158 s on 8 vCPUs (AMD EPYC).", "r²SCAN single points in our DFT code, with a search for lower electronic states (94 atoms): 264 s on 16 vCPUs (AMD EPYC).", "the phases, bands and saddle relaxed again in PBEsol, in our DFT code, with steps from PET-MAD (94 atoms): 595 s on 8 vCPUs (AMD EPYC).", "tighter PBEsol relaxations of the phases in our DFT code (94 atoms): 130 s on 8 vCPUs (AMD EPYC).", "PBEsol single points in our DFT code, with a search for lower electronic states (94 atoms): 199 s on 16 vCPUs (AMD EPYC).", "the phases, bands and saddle relaxed again in LDA, in our DFT code, with steps from PET-MAD (94 atoms): 384 s on 8 vCPUs (AMD EPYC).", "tighter LDA relaxations of the phases in our DFT code (94 atoms): 156 s on 8 vCPUs (AMD EPYC).", "LDA single points in our DFT code, with a search for lower electronic states (94 atoms): 143 s on 16 vCPUs (AMD EPYC).", "HSE06 single points in our DFT code, with a search for lower electronic states (94 atoms): 51 s on one H200.", "r²SCAN+rVV10 single points in our DFT code, with a search for lower electronic states, 2 runs (94 atoms): 107 to 109 s each on 16 vCPUs (AMD EPYC)."]}